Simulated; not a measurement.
{"formula": "Sr2ZnHfS5", "space_group": "Cmc2_1", "property": "electronic permittivity and Born charges", "method": {"name": "HSE06 perturbation theory, with the ions held, on the structure from r²SCAN", "program": "dft", "known_error": "In our tests of HSE06 on 19 crystals without moments, the electronic permittivity was typically 2% from the measured one, and at worst 35% too low."}, "notes": ["The indices and the reflectance, at normal incidence, hold well below the gap and above the vibrations, and the polarisability is by Clausius and Mossotti's relation. A single permittivity is a mean over directions, and the single index and the reflectance follow from the mean electronic permittivity. The principal indices are listed lowest first, and the birefringence is their spread.", "Tensors have x along a and y in the plane of a and b, and a Born tensor is that of the atom at its site's listed position, with a row for each direction of the field. An element's sites are numbered in the structure's order.", "The structure's stability wasn't tested in HSE06.", "The values leave out spin–orbit coupling.", "The remaining notes are on the crystal's structure and ground state.", "The gap in r²SCAN is typically 20 to 30% too narrow, by our tests."], "caution": "Some of these results are doubtful; see the notes after them.", "structure": {"cell": {"a": 3.875, "b": 17.241, "c": 12.283}, "sites": [["Sr", "4a", 0, 0.1078, 0], ["Sr", "4a", 0, 0.1255, 0.3705], ["Zn", "4a", 0, 0.4447, 0.237], ["Hf", "4a", 0, 0.2109, 0.6643], ["S", "4a", 0, 0.0612, 0.6338], ["S", "4a", 0, 0.2845, 0.0247], ["S", "4a", 0, 0.3037, 0.3048], ["S", "4a", 0, 0.3539, 0.6794], ["S", "4a", 0, 0.4999, 0.4023]], "relaxed_in": "r²SCAN", "starting_structure": "a calculated one from the Alexandria database"}, "values": {"electronic_permittivity": 5.47, "refractive_index": 2.34, "principal_refractive_indices": [2.248, 2.334, 2.43], "birefringence": 0.182, "reflectance_below_the_gap": 0.161, "electronic_polarisability_Å3_per_formula_unit": 29.3, "electronic_permittivity_tensor": [[5.91, 0, 0], [0, 5.45, 0], [0, 0, 5.06]], "born_charges_e": [{"site": "Sr1", "mean": 2.65, "tensor": [[2.34, 0, 0], [0, 2.83, 0.48], [0, 0.35, 2.78]]}, {"site": "Sr2", "mean": 2.62, "tensor": [[2.4, 0, 0], [0, 2.65, -0.46], [0, -0.03, 2.8]]}, {"site": "Zn", "mean": 1.81, "tensor": [[2.04, 0, 0], [0, 1.74, 0.44], [0, 0.35, 1.64]]}, {"site": "Hf", "mean": 4.86, "tensor": [[6.69, 0, 0], [0, 4.81, 0.08], [0, -0.13, 3.06]]}, {"site": "S1", "mean": -2.19, "tensor": [[-2.21, 0, 0], [0, -2.85, -0.11], [0, 0.03, -1.5]]}, {"site": "S2", "mean": -2.58, "tensor": [[-3.83, 0, 0], [0, -1.41, 0.06], [0, -0.04, -2.5]]}, {"site": "S3", "mean": -2.56, "tensor": [[-3.51, 0, 0], [0, -1.88, -0.04], [0, -0.06, -2.28]]}, {"site": "S4", "mean": -2.4, "tensor": [[-1.89, 0, 0], [0, -3.29, -0.06], [0, -0.06, -2.02]]}, {"site": "S5", "mean": -2.2, "tensor": [[-2.02, 0, 0], [0, -2.61, -0.07], [0, -0.07, -1.97]]}]}, "ground_state": {"method": "r²SCAN", "program": "dft", "energy_above_hull_meV_per_atom": 24, "magnetic_order": "none"}, "notes_on_the_results": {"notes": ["Where the gap without exact exchange is narrow or closed, as it is here, HSE06's electronic permittivity can be far off."]}, "run_times": {"this_property": ["HSE06 single point (18 atoms, 20 k-points): 2.5 min on 16 vCPUs (Intel Xeon).", "HSE06 DFPT permittivity and Born charges with their ground state (18 atoms, 20 k-points, further k-points of its own for the field's response): 5.7 min on 32 vCPUs (Intel Xeon).", "Together these used 3.7 vCPU-hours."]}}